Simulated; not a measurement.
{"formula": "Na3GaH6", "space_group": "Cmc2_1", "property": "refractive index and optical absorption", "method": {"name": "r²SCAN by independent particles, moved to HSE06's gap, without excitons, local fields, phonons or spin–orbit coupling", "program": "dft", "known_error": "In our tests on 54 crystals with direct gaps over 1.2 eV, it missed the refractive index measured below the gap by 3% on average, while Abbe numbers were about a quarter too high, and absorption near the edge was often only half the measured."}, "notes": ["The onsets share the error of HSE06's gap. In our tests on 150 semiconductors to which it gave 1 to 4 eV, HSE06 missed the measured gap by 0.3 eV on average, and was up to about 1 eV too narrow in ionic ones.", "Coordinates of k are in the reciprocal axes of the conventional cell.", "The remaining notes are on the crystal's structure and ground state.", "The gap in r²SCAN is typically 20 to 30% too narrow, by our tests."], "values": {"refractive_index_at_long_wavelengths": 1.62, "electronic_permittivity": 2.61, "refractive_index_at_589_nm": 1.66, "refractive_index_at_589_nm_by_polarisation": {"along a": 1.66, "along b": 1.67, "along c": 1.64}, "birefringence_at_long_wavelengths": 0.027, "birefringence_at_589_nm": 0.033, "abbe_number": 21, "onset_of_direct_absorption_at_1_per_μm_eV": 4.16, "onset_above_band_gap_eV": 0.64, "onset_of_direct_absorption_at_10_per_μm_eV": 5.0, "direct_absorption_at_589_nm_per_μm": 0, "efficiency_of_an_ideal_solar_cell_0.5_μm_thick_by_direct_absorption_percent": 0.1}, "structure": {"cell": {"a": 9.339, "b": 10.507, "c": 6.082}, "sites": [["Na", "4a", 0, 0.0632, 0], ["Na", "8b", 0.2151, 0.4021, 0.0208], ["Ga", "4a", 0, 0.3326, 0.5939], ["H", "4a", 0, 0.287, 0.8478], ["H", "4a", 0, 0.4842, 0.6064], ["H", "8b", 0.1403, 0.2857, 0.4744], ["H", "8b", 0.1651, 0.0095, 0.2575]], "relaxed_in": "r²SCAN", "starting_structure": "a calculated one from the Alexandria database"}, "ground_state": {"method": "r²SCAN", "program": "dft", "energy_above_hull_meV_per_atom": 51, "magnetic_order": "none"}, "notes_on_the_results": {"notes": ["Every transition is moved up by 0.64 eV, which makes the least direct gap 3.59 eV, as in HSE06. The band gap in HSE06 is 3.52 eV, and without phonons nothing is absorbed between the two.", "The transition across r²SCAN's least direct gap, at a point near k = (0, 0.46, 0), is forbidden or nearly so: its Kane energy 2|p|²/m is under 0.01 eV. The first transition at that point whose mean Kane energy is 1 eV or more lies 2.02 eV higher.", "Direct absorption that is under 1 per μm, but can still matter in a thick piece, begins at the least direct gap of 3.59 eV.", "Some polarisation reaches 1 per μm at 4.12 eV, and at 4.25 eV all of them do, a spread of 0.13 eV. By axis, it is first reached at 4.12 eV along a, 4.25 eV along b and 4.18 eV along c.", "Up to 11 eV, the mean ε₂, smoothed by 0.1 eV, has a peak of 5.3 at 7.6 eV."]}, "run_times": {"this_property": ["HSE06 single point with band energies (20 atoms, 32 k-points, bands at 2 k-points): 16 s on 16 vCPUs (Intel Xeon).", "r²SCAN single point with independent-particle optics (20 atoms, 54 k-points, 109 bands, k·p interpolation between the k-points): 75 s on 4 vCPUs (Intel Xeon).", "r²SCAN single point with independent-particle optics (20 atoms, 54 k-points, 1 k-point for the optics, 33 empty bands): 29 s on 4 vCPUs (Intel Xeon).", "Together these used 11 vCPU-minutes."]}}